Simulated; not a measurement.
{"formula": "PbVO3", "space_group": "Pm-3m", "property": "magnetic ordering temperature, exchange couplings and magnons", "method": {"name": "r²SCAN linear response, with a classical Monte Carlo", "program": "The DFT code and UppASD 6.0.2"}, "notes": ["The spins are turned slightly, with all the electrons free to relax, and the energy is mapped on E = −Σ J e·e over pairs of unit vectors, so a positive J favours parallel spins.", "The response leaves out the U with which the crystal was relaxed.", "The Curie–Weiss temperature is much rougher than an ordering temperature, and can have the wrong sign where couplings compete.", "A coupling's neighbours are the number of such pairs that an atom of its first site has, on average.", "The values leave out spin–orbit coupling.", "The remaining notes are on the crystal's structure and ground state.", "A real form can lie above another if it is made at high pressure or temperature. DFT can also misrank two forms, as r²SCAN puts rutile above anatase, and hcp Co above bcc.", "r²SCAN+U can choose the wrong magnetic order, or give one to a crystal that really has none.", "A U can give moments to a compound with one d electron that really has none, as it does the metal SrVO₃, and VO₂, whose ions really pair."], "caution": "Some of these results are doubtful; see the notes after them.", "structure": {"cell": {"a": 3.877}, "sites": [["Pb", "1a", 0, 0, 0], ["V", "1b", 0.5, 0.5, 0.5], ["O", "3c", 0, 0.5, 0.5]], "relaxed_in": "r²SCAN+U (U = 1 eV on V)", "starting_structure": "a calculated one from the Materials Project"}, "values": {"curie_temperature_K": 328, "mean_field_temperature_K": 671, "curie_weiss_temperature_K": 671, "model_keeps_the_order": true, "magnon_bandwidth_meV": 769, "mean_spins_with_what_they_induce_μB": {"V": 1.0}, "chief_couplings": [{"pair": "V–V", "distance_Å": 3.88, "neighbours": 6, "J_meV": 37.7}, {"pair": "V–V", "distance_Å": 6.72, "neighbours": 8, "J_meV": -1.0}, {"pair": "V–V", "distance_Å": 7.75, "neighbours": 6, "J_meV": -5.3}, {"pair": "V–V", "distance_Å": 8.67, "neighbours": 24, "J_meV": -1.2}]}, "ground_state": {"method": "r²SCAN+U", "program": "dft", "energy_above_hull_meV_per_atom": 90, "magnetic_order": "ferromagnetic"}, "notes_on_the_results": {"notes": ["An oxide or a halide without a gap is often a false metal, whose couplings can be far from the real crystal's.", "In this calculation it is a metal.", "All of one atom's couplings add up to: V +173 meV. The model fades them out between 12 and 24 Å, and each sum is of the faded ones, though the chief couplings are given whole.", "In the model this order is stable against every small turn, so no spiral, canting or other order lies lower.", "Moments this small change their size as they turn, which the model leaves out, so the temperatures may be wrong by a factor of two or more. Couplings that oppose this order cancel 31% of those that favour it. The Monte Carlo's figure is sensitive to errors in that share.", "The magnons are from linear spin-wave theory without anisotropy, and the stiffness D of ħω = Dq² is 193 meV Å². That is an exchange stiffness A of 1.3 pJ/m. But the long waves depend too much on distant couplings for that to be given as a value. The higher magnons would be broadened by the electrons' spin flips. The model holds these small moments at a fixed size, so its magnons may be far off.", "The response is on a k-mesh of 1,458 points, with a smearing of 0.1 eV.", "A metal's distant couplings converge slowly. In our test on 142 metals of up to 16 atoms, by the force theorem, a k-mesh 1.5 times as fine, with the couplings faded out by 36 Å, changed the mean-field temperature by a median 1%. It changed those stiffnesses and magnon speeds that we would give as values by a median 3%, and one in ten by over 14%, and it reversed the order's stability against small turns in 9 of the metals.", "The remaining notes are on the crystal's structure and ground state.", "Another structure of this formula, a measured one (COD 4000425) in space group P4mm, lies 75 meV per atom below the crystal.", "The V ions lie on a symmetry axis and, by a rough count from the net moment, may have their d level partly filled, and no run started from a Jahn–Teller distortion that alternates from ion to ion. So r²SCAN+U could have missed a gap that needs such a distortion, or an order of the orbitals or charges.", "The crystal comes out as a metal with its U, which suits insulators: a U favours moments, and an order of charges or orbitals that would open a gap can be missed."]}, "run_times": {"this_property": ["r²SCAN single point (5 atoms, 256 k-points, spin-polarised, light settings): 4 s on 4 vCPUs (AMD EPYC).", "r²SCAN single point with exchange couplings (5 atoms, 1,458 k-points, spin-polarised): 2.6 min on 4 vCPUs (Intel Xeon).", "UppASD, classical Heisenberg Monte Carlo temperature scan with the model's ground state and spin waves (1 spin and 510 couplings per cell, supercells of some thousands of spins): 11 min on 2 vCPUs (AMD EPYC).", "Together these used 33 vCPU-minutes."]}}